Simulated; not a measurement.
{"formula": "ScAg2Al", "space_group": "P6_3/mmc", "property": "plasma frequency and Fermi velocity", "method": {"name": "r²SCAN", "program": "The DFT code and BoltzTraP2 26.3.1", "known_error": "In our tests on 28 metals, its plasma frequencies missed the measured ones by 13% in the median and were mostly too high, most of all in the magnets Fe and FeSn, at 1.7 and 2.6 times the measured."}, "notes": ["BoltzTraP2 interpolated the bands from 135 irreducible k-points. The sums over the Fermi surface are at 300 K, without spin–orbit coupling. The plasma frequency is Drude's, unscreened. All electrons are taken to have one mean free path λ, which isn't calculated. Correlations that make electrons heavier are left out."], "values": {"plasma_frequency_eV": 4.33, "rms_fermi_velocity_1e5_m_per_s": 4.88, "resistivity_times_mean_free_path_1e-16_ohm_m2": 13.9, "lowest_plasma_frequency_eV": 3.46, "highest_plasma_frequency_eV": 4.7, "resistivity_times_mean_free_path_along_best_axis_1e-16_ohm_m2": 12.4, "resistivity_times_mean_free_path_along_worst_axis_1e-16_ohm_m2": 18.1}, "structure": {"cell": {"a": 4.465, "c": 8.6}, "sites": [["Sc", "2c", "1/3", "2/3", 0.25], ["Ag", "4f", "1/3", "2/3", 0.5858], ["Al", "2a", 0, 0, 0]], "relaxed_in": "r²SCAN", "starting_structure": "a calculated one from the Open Quantum Materials Database"}, "ground_state": {"method": "r²SCAN", "program": "dft", "energy_above_hull_meV_per_atom": 58, "magnetic_order": "none"}, "notes_on_the_results": {"notes": ["The plasma frequency is 4.70 eV in the ab plane and 3.46 along c, with a root mean square of 4.33. On their own k-mesh, these sums have 0.56 states per eV and atom at the Fermi level.", "The resistivity times λ is 12.4 × 10⁻¹⁶ Ω m² in the ab plane and 18.1 along c, with a harmonic mean of 13.9.", "The remaining notes are on the crystal's structure and ground state.", "The crystal lies 58 meV per atom above another structure of this formula, a measured one (COD 1509642) in space group Fm-3m."]}, "run_times": {"this_property": ["r²SCAN single point with band energies, 2 runs (8 atoms, 405 k-points): 13 s (bands at 64 k-points) and 17 s (bands at 135 k-points) on 4 vCPUs.", "r²SCAN single point with band energies (8 atoms, 405 k-points, bands at 320 k-points): 5 s on 16 vCPUs (AMD EPYC).", "BoltzTraP2, band interpolation and Boltzmann transport, 2 runs (8 atoms, 6 bands): 7 s (64 irreducible k-points) and 8 s (135 irreducible k-points) on 4 vCPUs (AMD EPYC).", "Together these used 4.3 vCPU-minutes."]}}